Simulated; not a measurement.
{"formula": "Zr3SbSe8", "space_group": "R-3m", "property": "one free layer's structure and bands, and the energy to peel it off the crystal", "method": {"name": "r²SCAN+rVV10", "program": "dft", "known_error": "In our tests its exfoliation energies lay within the wide scatter of measurements for three crystals and 35% under the one measurement for a fourth, and of gapless layers only graphene has been compared, whose work function it put 0.3 eV too low."}, "notes": ["The layer's values leave out spin–orbit coupling.", "The shortest contact between the crystal's layers is Se–Se.", "The layer was relaxed with about 14 Å of vacuum between its images, keeping its symmetry, and wasn't tested for distortions or unstable vibrations. Its cell is converged to about 0.3% by its stress, with any steps made between relaxations in fixed cells.", "The space group and the ground state are the bulk crystal's, as are the sizes of the errors in the later notes, though their warnings about the method hold for the layer too."], "caution": "Some of these results are doubtful; see the notes after them.", "values": {"exfoliation_energy_meV_per_Å2": 16.6, "exfoliation_energy_meV_per_atom": 71, "exfoliation_energy_from_a_better_stacking_meV_per_Å2": 17.9, "layer_band_gap_eV": 0.0, "layer_states_at_fermi_level_per_eV_per_atom": 0.16, "layer_work_function_eV": 5.89, "layer_magnetic_order": "none", "layer_thickness_between_outermost_nuclei_Å": 3.12, "layer_strain_when_freed_percent": 0.0, "layer_spacing_in_the_crystal_Å": 6.27, "shortest_contact_between_layers_Å": 3.83}, "structure": {"free_layer": {"layer_group_in_its_standard_setting": "p-3m1", "cell": {"a": 7.674, "b": 7.674, "gamma": 120.0}, "columns": ["element", "x", "y", "height_Å"], "atoms": [["Zr", 0.0, 0.5, 0.0], ["Zr", 0.5, 0.0, 0.0], ["Zr", 0.5, 0.5, 0.0], ["Sb", 0.0, 0.0, 0.0], ["Se", 0.338, 0.169, -1.562], ["Se", 0.831, 0.169, -1.562], ["Se", 0.831, 0.662, -1.562], ["Se", 0.3333, 0.6667, -1.548], ["Se", 0.6667, 0.3333, 1.548], ["Se", 0.169, 0.338, 1.562], ["Se", 0.169, 0.831, 1.562], ["Se", 0.662, 0.831, 1.562]], "relaxed_in": "r²SCAN+rVV10"}, "bulk_crystal": {"cell": {"a": 7.674, "c": 18.821}, "sites": [["Zr", "9d", 0.5, 0, 0.5], ["Sb", "3b", 0, 0, 0.5], ["Se", "6c", 0, 0, 0.249], ["Se", "18h", 0.1642, 0.8358, 0.0836]], "relaxed_in": "r²SCAN+rVV10", "starting_structure": "a calculated one from the Alexandria database"}}, "ground_state": {"method": "r²SCAN+rVV10", "program": "dft", "energy_above_hull_meV_per_atom": 51, "magnetic_order": "none"}, "notes_on_the_results": {"notes": ["By an estimate from runs of rigid layers, the crystal would gain 1.3 meV/Å² by sliding its layers to another stacking.", "The remaining notes are on the crystal's structure and ground state.", "The crystal's relaxation began in space group C2/m with 12 atoms in the primitive cell, and ended within 0.03 Å of the higher symmetry of space group R-3m.", "The ground state's Fermi level lies about 0.3 eV below a gap of about 0.5 eV, with 1 hole between them for every 12 atoms."]}, "run_times": {"this_property": ["r²SCAN+rVV10 single point, 11 runs (12 atoms): from 15 s (64 k-points, cell with vacuum) to 62 s (704 k-points) on 16 vCPUs (AMD EPYC), summing to 7.0 min.", "r²SCAN+rVV10 single point (12 atoms, 64 k-points, cell with vacuum): 16 s on 4 vCPUs (AMD EPYC).", "r²SCAN+rVV10 relaxation in a fixed cell, 2 runs (12 atoms, 64 k-points, cell with vacuum, 4 steps): 11 to 13 s each on 16 vCPUs (AMD EPYC).", "r²SCAN+rVV10 single point with band energies (12 atoms, 64 k-points, bands at 51 k-points, cell with vacuum): 16 s on 16 vCPUs (AMD EPYC).", "Together these used 2.1 vCPU-hours."]}}